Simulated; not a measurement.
{"formula": "C18H14Cl2PdS2", "space_group": "P-1", "property": "relaxed structure and formation energy", "method": {"name": "r²SCAN+rVV10", "program": "dft", "known_error": "On molecular and organic crystals with hydrogen in our tests, none with a Hubbard U, it put 14 formation energies 0.1 eV per atom below their measured enthalpies, and made volumes 5% too small, on average. Its competing phases and elements may have used any of our builds. Put on one zero, their energies agreed within 0.13 meV per atom in nine of ten, but about one magnetic run in fifty ended in another state."}, "notes": ["The hull is built from a list of measured and predicted phases of these elements, in the same method. Most of those were relaxed by a learned potential and then loosely by DFT, which in a few left the potential's cell as it was.", "In our tests the cohesive energies of 22 transition metals missed by 0.4 eV per atom on average, and a compound carries its elements' errors in proportion.", "The formation energy leaves out zero-point energy, which matters with so much hydrogen.", "The cohesive energy is relative to free atoms, and not to free molecules.", "An organic compound can lie far above the hull and still keep, since its bonds change only over high barriers.", "The groups are judged by their atoms' distances, and leave out bonds to metals.", "A label such as C1 counts that element's sites, in the structure's order.", "Our list of phases has no other structure of this formula, so none was compared.", "In a crystal of molecules, the gap in r²SCAN+rVV10 was typically 35 to 45% narrower than by G₀W₀ in our tests."], "values": {"formation_energy_eV_per_atom": -0.042, "energy_above_hull_meV_per_atom": 158, "cohesive_energy_eV_per_atom": 5.03, "band_gap_eV": 2.24, "gap_is_direct": false, "least_direct_gap_eV": 2.26, "density_g_per_cm3": 1.83, "volume_Å3_per_atom": 11.55, "magnetic_order": "none", "covalent_groups_of_non_metals_per_formula_unit": {"C18H14S2": 1}, "dimensions_of_bonding": 0, "is_polar": false, "nearest_neighbours_Å": {"C–H": 1.08, "C–C": 1.39, "C–S": 1.77, "Pd–S": 2.26, "Pd–Cl": 2.33}, "neighbours": {"Pd": "2 S at 2.26 Å and 2 Cl at 2.33 and 2.34 Å [PdS₂Cl₂ square]", "C1, C2, C4, C5, C6, C8, C10, C11, C12, C13, C14, C15, C16 and C18": "1 H at 1.08 to 1.09 Å and 2 C at 1.39 to 1.40 Å (C–C–C 119 to 121°)", "C3, C7, C9 and C17": "2 C at 1.39 to 1.40 Å (120 to 121° apart) and 1 S at 1.77 to 1.80 Å", "H1, H2, H3, H4, H5, H6, H7, H8, H9, H10, H11, H12, H13 and H14": "1 C at 1.08 to 1.09 Å", "S1 and S2": "2 C at 1.77 to 1.80 Å (100 to 102° apart) and 1 Pd at 2.26 Å", "Cl1 and Cl2": "1 Pd at 2.33 to 2.34 Å"}, "shortest_distances_of_other_pairs_Å": {"Pd–Pd": 3.36}, "lowest_mixture_of_other_formulas": [{"formula": "CH4", "space_group": "I-43m", "share_of_atoms": 0.405, "formation_energy_eV_per_atom": -0.258, "structure_is_from": "the Materials Project"}, {"formula": "C", "share_of_atoms": 0.405}, {"formula": "HCl", "space_group": "Cmc2_1", "share_of_atoms": 0.108, "formation_energy_eV_per_atom": -0.632, "structure_is_from": "the Materials Project"}, {"formula": "PdS2", "space_group": "Pbca", "share_of_atoms": 0.081, "formation_energy_eV_per_atom": -0.343, "structure_is_from": "the Materials Project"}], "energy_above_that_mixture_meV_per_atom": 158}, "structure": {"cell": {"a": 9.773, "b": 10.174, "c": 10.493, "alpha": 76.73, "beta": 62.38, "gamma": 67.93}, "sites": [["Pd", "2i", 0.1588, 0.3529, 0.4862], ["C", "2i", 0.1258, 0.2447, 0.1065], ["C", "2i", 0.1527, 0.3131, 0.9702], ["C", "2i", 0.1576, 0.2923, 0.2008], ["C", "2i", 0.1945, 0.9402, 0.3458], ["C", "2i", 0.2059, 0.4315, 0.9304], ["C", "2i", 0.2033, 0.8747, 0.8541], ["C", "2i", 0.2195, 0.4057, 0.1571], ["C", "2i", 0.2402, 0.4782, 0.0233], ["C", "2i", 0.2425, 0.0444, 0.3647], ["C", "2i", 0.2738, 0.7898, 0.739], ["C", "2i", 0.2855, 0.8579, 0.9379], ["C", "2i", 0.2974, 0.8009, 0.3323], ["C", "2i", 0.3908, 0.0111, 0.372], ["C", "2i", 0.4267, 0.6899, 0.7063], ["C", "2i", 0.4398, 0.7598, 0.9056], ["C", "2i", 0.4456, 0.7666, 0.3392], ["C", "2i", 0.4898, 0.3224, 0.2116], ["C", "2i", 0.4926, 0.8713, 0.3585], ["H", "2i", 0.0771, 0.1566, 0.1408], ["H", "2i", 0.0771, 0.966, 0.3441], ["H", "2i", 0.0861, 0.9555, 0.8767], ["H", "2i", 0.1264, 0.2778, 0.8962], ["H", "2i", 0.219, 0.4879, 0.8266], ["H", "2i", 0.2117, 0.8014, 0.6721], ["H", "2i", 0.2312, 0.9217, 0.0292], ["H", "2i", 0.2584, 0.72, 0.3199], ["H", "2i", 0.283, 0.5695, 0.9932], ["H", "2i", 0.3911, 0.1562, 0.6368], ["H", "2i", 0.4256, 0.0929, 0.3887], ["H", "2i", 0.4828, 0.6253, 0.6153], ["H", "2i", 0.4756, 0.3425, 0.6676], ["H", "2i", 0.5029, 0.7496, 0.9708], ["S", "2i", 0.1007, 0.2199, 0.3834], ["S", "2i", 0.2889, 0.4501, 0.2654], ["Cl", "2i", 0.0377, 0.2366, 0.7081], ["Cl", "2i", 0.2194, 0.495, 0.585]], "relaxed_in": "r²SCAN+rVV10", "before_relaxation": {"source": "a measured one from the Crystallography Open Database", "space_group": "P-1", "cell": {"a": 9.915, "b": 10.214, "c": 10.521, "alpha": 76.9, "beta": 63.05, "gamma": 67.64}, "sites": [["Pd", "2i", 0.16, 0.3512, 0.4838], ["C", "2i", 0.1229, 0.2452, 0.1058], ["C", "2i", 0.1498, 0.3121, 0.9703], ["C", "2i", 0.1561, 0.292, 0.1995], ["C", "2i", 0.1953, 0.9392, 0.3468], ["C", "2i", 0.2049, 0.4278, 0.9299], ["C", "2i", 0.2104, 0.8682, 0.8536], ["C", "2i", 0.2185, 0.4031, 0.1558], ["C", "2i", 0.2396, 0.474, 0.0219], ["C", "2i", 0.2427, 0.044, 0.3629], ["C", "2i", 0.2815, 0.7846, 0.7381], ["C", "2i", 0.2902, 0.8519, 0.938], ["C", "2i", 0.2972, 0.8002, 0.3343], ["C", "2i", 0.3894, 0.0122, 0.3679], ["C", "2i", 0.4329, 0.6873, 0.7057], ["C", "2i", 0.4431, 0.7563, 0.9061], ["C", "2i", 0.4437, 0.7675, 0.3393], ["C", "2i", 0.4855, 0.3245, 0.2115], ["C", "2i", 0.4909, 0.8724, 0.3553], ["H", "2i", 0.082, 0.168, 0.1345], ["H", "2i", 0.0941, 0.9626, 0.3444], ["H", "2i", 0.1072, 0.9363, 0.8744], ["H", "2i", 0.1304, 0.2787, 0.905], ["H", "2i", 0.2188, 0.4755, 0.8383], ["H", "2i", 0.2258, 0.7945, 0.6813], ["H", "2i", 0.2398, 0.9068, 0.0186], ["H", "2i", 0.2665, 0.7278, 0.3223], ["H", "2i", 0.2774, 0.5531, 0.9942], ["H", "2i", 0.4078, 0.1511, 0.6424], ["H", "2i", 0.4201, 0.0846, 0.3797], ["H", "2i", 0.4808, 0.6291, 0.6279], ["H", "2i", 0.4872, 0.3278, 0.6683], ["H", "2i", 0.4982, 0.7461, 0.9636], ["S", "2i", 0.1013, 0.2195, 0.381], ["S", "2i", 0.2853, 0.4495, 0.265], ["Cl", "2i", 0.0422, 0.2369, 0.7012], ["Cl", "2i", 0.2169, 0.4929, 0.5831]]}}, "measured": ["Measured at 103 K: a = 9.915 Å, b = 10.214 Å, c = 10.521 Å, α = 76.90°, β = 63.05° and γ = 67.64° (Acta Crystallographica E, 2005; COD 2206243). The relaxed volume is 2.5% smaller. In the measured cell, the relaxed fractional coordinates put every atom but H within 0.08 Å of its measured place, and every H within 0.23 Å. A measured place of H is often rough, above all where it was found with X-rays, which hardly see H and put it too near the atom that it is bonded to."], "notes_on_the_results": {"notes": ["DFT reaches this structure both by itself and after a learned potential has taken the relaxation's first steps. No distortion of lower symmetry was looked for, except any that an order of spins or orbitals brings, so the crystal may be unstable against one.", "The strongest bonds, judged by their lengths, form separate PdC₁₈H₁₄S₂Cl₂ groups, and the shortest contact between those is H–H at 2.37 Å. Between atoms other than H it is S–Cl at 3.31 Å.", "The formation energy is relative to fcc Pd (ferromagnetic in r²SCAN+rVV10, unlike the real metal; the moments lower that metal by about 10 meV per Pd atom), graphite, H₂ molecules, orthorhombic S₈ and Cl₂ molecules.", "No moments survive from a start with parallel spins.", "The band gap is indirect, from the zone-boundary point k = (0.5, 0, 0) to the zone-boundary point k = (0, 0.5, 0). The least direct gap lies at a point near k = (−0.22, 0.25, 0.03). Here k is in the reciprocal axes of the conventional cell."]}, "run_times": {"relaxation_and_ground_state": ["The learned potential PET-MAD, first guess at the structure, which DFT may not use (74 atoms): 34 s on 4 vCPUs (Intel Xeon).", "r²SCAN+rVV10 single point, 2 runs (74 atoms, spin-polarised): 19 s (12 k-points) and 24 s (18 k-points) on 16 vCPUs (AMD EPYC).", "r²SCAN+rVV10 relaxation, 4 runs (74 atoms): from 15 s (18 k-points, 2 steps) to 37 s (8 k-points, 8 steps) on 16 vCPUs, summing to 1.9 min.", "r²SCAN+rVV10 single point with band energies, 2 runs (74 atoms, 18 k-points): 28 s (bands at 44 k-points) and 30 s (bands at 68 k-points) on 16 vCPUs (AMD EPYC).", "Together these used 59 vCPU-minutes."]}}